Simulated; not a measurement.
{"molecule": "NiCl2(NCMe)", "what": "The cross section and rate for the ionisation of (acetonitrile)dichloronickel by electrons, with its polarisability, in the gas", "formula": "C2H3Cl2NNi", "ligands": {"NCMe": "acetonitrile"}, "about": "Each species is calculated as one molecule in vacuum, in its lowest form found. Molecules are chosen to fill series, and some have never been made.", "series": ["The ions of MCl2(NCMe), in the gas", "The ions of NiCl2L (L neutral), in the gas"], "method": {"structure": "The lowest form found of the neutral, a triplet, from starts that the learned potential OrbMol-v2 proposed. It was relaxed in ωB97X-D3(BJ), in PySCF.", "cross_section": "The binary-encounter-Bethe (BEB) model of Kim and Rudd (Phys. Rev. A 50, 3954), a formula with no fitted constant, on the binding and kinetic energies of Hartree–Fock orbitals from PySCF 2.15.1. Those are in def2-TZVP. The level with the largest share (84%) of the orbital that ωB97X-D3(BJ)'s ion lacks is moved to ωB97M-V's vertical ionisation energy, as is any that lies above that, and the others keep Hartree–Fock's energies, which are often too deep. The rates depend strongly on those levels, so they're rougher than the peak. It's the total over all the ions that a collision gives, but leaves out excitation followed by autoionisation. Orbitals of like energies are listed together. Atoms beyond Ne have that basis uncontracted, and SBKJC core potentials, after Huo and Kim (Chem. Phys. Lett. 319, 576). Ionisation from those cores is left out.", "on_G₀W₀'s_levels": "The same sum, on ωB97X-D3(BJ)'s orbitals in that basis, with their binding energies from PySCF's G₀W₀ (density-fitted, by analytic continuation), and with no level moved. Each estimates a band of the photoelectron spectrum, without spin–orbit coupling, though beyond about 20 eV a real band often breaks up into satellites. Levels that DFT puts deeper than 40 eV only keep DFT's energies, and are marked so. A level's make-up is Löwdin's, in the free atoms' orbitals. Each spin has levels of its own, which only roughly stand for the ion's multiplets.", "dipole_and_polarisability": "ωB97M-V without its VV10 term, in PySCF, with all electrons in x2c-TZVPPall and diffuse functions. The polarisability is the electronic part alone, from the dipole in small static fields."}, "checks_against_measurements": ["On 1 measured peak cross section of a transition metal's compound, BEB on Hartree–Fock's levels is off by 0.30 Å² (2.0%), but that is too few to judge. BEB on G₀W₀'s levels is off by 9.7%.", "The rates, and the cross sections away from the peak, aren't checked.", "On 23 measured first photoelectron bands of transition metals' compounds (mostly closed shells), G₀W₀ is off by a mean of 0.25 eV (2.6%) and at most 0.7 eV, which passes the limit of 5% that was set beforehand. Their deeper levels aren't checked.", "On 16 measured polarisabilities (of hydrides, halides, three metallocenes and OsO4), ωB97M-V is off by a mean of 0.31 Å³ (3.6%), which passes the limit of 6% that was set beforehand, as do its trends. It had no case like this one, so this counts as unchecked."], "doubts": ["Some of these results are doubtful; see the notes after them."], "vertical_ionisation_energy_eV": {"ωB97M-V": 9.92, "PBE0-D3(BJ)": 9.54, "r²SCAN-D4": 9.11, "B2GP-PLYP-D3(BJ)": 10.1, "CCSD(T)": 9.92}, "Hartree–Fock_orbitals_[binding_eV,kinetic_eV,electrons]": [[10.9, 34.8, 1, "moved to the ionisation energy"], [11.2, 30.3, 3], [11.4, 23.2, 4], [12.1, 27.9, 2], [12.6, 36.1, 1], [12.7, 42.5, 1], [14.7, 45.8, 2], [14.9, 41.4, 2], [17.6, 216.6, 2], [18.2, 97.8, 1], [18.2, 182.8, 1], [18.5, 30.6, 3], [18.6, 65.5, 1], [18.8, 51.7, 1], [19.7, 239.9, 1], [19.8, 207.2, 1], [20.1, 234.0, 1], [20.4, 90.1, 1], [20.8, 44.5, 1], [21.5, 248.2, 1], [22.4, 171.1, 1], [27.8, 16.1, 3], [28.1, 21.0, 1], [29.8, 38.5, 2], [35.6, 61.1, 2], [86.8, 125.7, 3], [93.9, 127.6, 3], [133.4, 66.2, 1], [139.4, 66.9, 1], [308.7, 435.8, 4], [425.7, 601.9, 2]], "BEB_cross_section_Å²": {"10 eV": 0.00496, "12 eV": 0.395, "15 eV": 2.19, "20 eV": 5.23, "30 eV": 9.74, "50 eV": 13.7, "70 eV": 14.6, "100 eV": 14.4, "200 eV": 11.8, "500 eV": 7.19, "1000 eV": 4.45}, "its_peak": {"eV": 78, "Å²": 14.7}, "BEB_rate_coefficient_for_Maxwellian_electrons_m³_per_s": {"kT = 2 eV": {"value": 3.1e-16, "with_the_methods'_highest_and_lowest_ionisation_energies": [3e-16, 3.5e-16]}, "kT = 3 eV": {"value": 2.8e-15, "with_the_methods'_highest_and_lowest_ionisation_energies": [2.7e-15, 2.9e-15]}, "kT = 5 eV": {"value": 1.9e-14, "with_the_methods'_highest_and_lowest_ionisation_energies": [1.9e-14, 1.9e-14]}, "kT = 10 eV": {"value": 9.9e-14, "with_the_methods'_highest_and_lowest_ionisation_energies": [9.8e-14, 1e-13]}}, "on_G₀W₀'s_levels": {"G₀W₀_levels_[binding_eV,kinetic_eV,electrons,make-up]": [[10.0, 62.2, 1, "87% Cl 3p"], [10.3, 49.8, 1, "92% Cl 3p"], [10.4, 55.5, 1, "85% Cl 3p"], [10.5, 40.4, 1, "95% Cl 3p"], [10.6, 27.1, 1, "96% Cl 3p"], [10.9, 29.5, 1, "94% Cl 3p"], [10.9, 36.9, 1, "88% Cl 3p"], [11.0, 24.9, 1, "97% Cl 3p"], [11.2, 35.2, 1, "91% Cl 3p"], [11.2, 122.8, 1, "45% Ni 3d, 42% Cl 3p"], [11.5, 30.9, 1, "93% Cl 3p"], [11.6, 54.2, 1, "73% Cl 3p"], [11.7, 212.9, 1, "86% Ni 3d"], [13.1, 138.9, 2, "54% Ni 3d, 26% Cl 3p"], [13.2, 225.5, 1, "86% Ni 3d"], [13.3, 153.3, 1, "53% Ni 3d, 22% N 2p"], [13.9, 83.8, 1, "36% N 2p, 28% C 2p"], [14.2, 95.5, 1, "34% N 2p, 32% Ni 3d"], [14.3, 128.2, 1, "45% Ni 3d, 29% N 2p"], [14.4, 59.5, 1, "46% N 2p, 31% C 2p"], [14.4, 169.5, 1, "68% Ni 3d"], [14.7, 234.7, 1, "95% Ni 3d"], [14.8, 167.0, 1, "64% Ni 3d, 22% Cl 3p"], [16.7, 50.8, 1, "52% N 2p"], [17.2, 78.7, 1, "33% N 2p, 27% C 2p"], [17.5, 28.5, 4, "62% C 2p, 25% H 1s"], [19.0, 43.3, 1, "43% C 2p"], [19.0, 52.4, 1, "34% C 2p"], [23.5, 15.9, 3, "95% Cl 3s"], [23.8, 17.3, 1, "87% Cl 3s"], [26.5, 39.9, 2, "48% C 2s, 24% C 2p"], [30.6, 62.1, 2, "44% N 2s, 29% C 2s"], [75.2, 125.4, 3, "100% Ni 3p", "DFT's"], [78.1, 126.6, 3, "100% Ni 3p", "DFT's"], [116.2, 66.0, 1, "99% Ni 3s", "DFT's"], [119.0, 66.4, 1, "99% Ni 3s", "DFT's"], [282.5, 435.3, 4, "99% C 1s", "DFT's"], [394.2, 601.3, 2, "99% N 1s", "DFT's"]], "BEB_cross_section_Å²": {"10 eV": 0.000437, "12 eV": 0.654, "15 eV": 2.5, "20 eV": 5.68, "30 eV": 10.5, "50 eV": 14.8, "70 eV": 16.0, "100 eV": 15.9, "200 eV": 13.3, "500 eV": 8.23, "1000 eV": 5.13}, "its_peak": {"eV": 82, "Å²": 16.1}, "BEB_rate_coefficient_for_Maxwellian_electrons_m³_per_s": {"kT = 2 eV": 3.7e-16, "kT = 3 eV": 3.2e-15, "kT = 5 eV": 2.1e-14, "kT = 10 eV": 1.1e-13}, "agreement": "Its first level, at 9.99 eV, is 1% above ωB97M-V's vertical ionisation energy without its spin–orbit shift. Its peak is 10% above that on Hartree–Fock's levels, and its rate at kT = 3 eV is 15% above theirs."}, "in_ωB97M-V": {"dipole_moment_D": 8.78, "mean_polarisability_Å³": 12.9}, "atoms_in_ωB97X-D3(BJ)_Å": "Ni 0.000 0.000 0.000; Cl -0.378 -1.423 -1.541; Cl 1.100 1.537 0.985; C -3.413 -0.817 2.966; C -2.334 -0.558 2.025; N -1.488 -0.355 1.287; H -3.005 -0.876 3.976; H -4.140 -0.005 2.915; H -3.899 -1.759 2.711", "notes_on_the_results": {"doubts": ["In B2GP-PLYP-D3(BJ), NiCl2(NCMe)⁺ at the neutral's structure slid away from the electronic state that it started in."]}, "run_times": ["ωB97X-D3(BJ) relaxations of a neutral species, with its vibrations, and its single points in four functionals and with spin–orbit coupling, and its ions at that structure, its Hartree–Fock orbitals and its dipole in small fields, in PySCF (9 atoms): 1,547 s on 8 vCPUs (Intel Xeon).", "ωB97X-D3(BJ) single points of a neutral and its cation, with the neutral's Hartree–Fock orbitals and G0W0 levels, in PySCF (9 atoms): 238 s on 4 vCPUs (Intel Xeon)."]}